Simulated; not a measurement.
{"formula": "Sr8Bi4H2O", "space_group": "I4/mmm", "property": "effective masses", "method": {"name": "r²SCAN+rVV10 without spin–orbit coupling or phonons, as the bare bands' conductivity masses, averaged over each edge's carriers at 300 K", "program": "The DFT code and BoltzTraP2 26.3.1", "known_error": "Without spin–orbit coupling, masses in compounds of Tl, Pb, Bi, Po or At can be far off, and in our tests on two lead chalcogenides were about four times the measured ones or more."}, "notes": ["A carrier's mass is the harmonic mean over directions.", "The distance to the next band is the least at one k-point, among the states within 0.1 eV of the edge.", "Spin–orbit coupling on its heavy atoms can change the masses markedly.", "Coordinates of k are in the reciprocal axes of the conventional cell.", "The remaining notes are on the crystal's structure and ground state.", "Without spin–orbit coupling, the gap in r²SCAN+rVV10 of a compound of Pb, Bi or Po can be far wider than the real one, as it is in PbTe and Bi₂Te₃.", "With spin–orbit coupling a gap in r²SCAN+rVV10 is usually too narrow, so it needn't be nearer the real one than the gap without."], "values": {"electron_mass_mₑ": 0.72, "electron_masses_by_direction_mₑ": {"in the ab plane": 0.62, "along c": 1.1}, "electron_density_of_states_mass_mₑ": 1.1, "effective_density_of_conduction_states_at_300_K_per_cm3": 2.9e+19, "conduction_bottom_at": "zone-boundary point k = (0.5, 0.5, 0)", "distance_to_the_next_conduction_band_eV": 0.0, "hole_mass_mₑ": 0.62, "hole_masses_by_direction_mₑ": {"in the ab plane": 0.43, "along c": 4.1}, "hole_density_of_states_mass_mₑ": 1.5, "effective_density_of_valence_states_at_300_K_per_cm3": 4.7e+19, "valence_top_at": "zone-boundary point k = (0, 0, 1)", "distance_to_the_next_valence_band_eV": 0.0}, "structure": {"cell": {"a": 4.951, "c": 36.066}, "sites": [["Sr", "4c", 0, 0.5, 0], ["Sr", "4d", 0, 0.5, 0.25], ["Sr", "4e", 0, 0, 0.0827], ["Sr", "4e", 0, 0, 0.3396], ["Bi", "4e", 0, 0, 0.1788], ["Bi", "4e", 0, 0, 0.4326], ["O", "2a", 0, 0, 0], ["H", "4e", 0, 0, 0.2714]], "relaxed_in": "r²SCAN+rVV10", "starting_structure": "a calculated one, made by putting other elements into a structure from the Materials Project or the Crystallography Open Database and relaxing it with the learned potential PET-OMat"}, "ground_state": {"method": "r²SCAN+rVV10", "program": "dft", "energy_above_hull_meV_per_atom": 3, "magnetic_order": "none"}, "notes_on_the_results": {"notes": ["Two bands meet at the valence top, to within 5 meV."]}, "run_times": {"this_property": ["r²SCAN+rVV10 single point with band energies, 6 runs (15 atoms, 25 k-points): from 11 s (bands at 87 k-points) to 48 s (bands at 320 k-points) on 16 vCPUs, summing to 2.6 min.", "BoltzTraP2, band interpolation and Boltzmann transport (15 atoms, 10 bands, 464 irreducible k-points): 8 s on 4 vCPUs (AMD EPYC).", "Together these used 43 vCPU-minutes."]}}